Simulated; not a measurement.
{"formula": "Na4MgGe2Se6", "space_group": "C2", "property": "electric field gradients and quadrupole couplings", "method": {"name": "r²SCAN", "program": "dft", "known_error": "In our tests on 74 crystals, 83 quadrupole couplings of various elements lay typically 10% from the measured ones, and within 25% four times in five, though small ones can be far off."}, "notes": ["The gradients are for atoms at rest. Vzz is the tensor's principal value of largest size. A coupling is the size of eQVzz/h, for the isotope's tabulated quadrupole moment Q (Stone, IAEA, INDC(NDS)-0833, 2021). A site's number counts its element's sites in the structure's order.", "The remaining notes are on the crystal's structure and ground state.", "The gap in r²SCAN is typically 20 to 30% too narrow, by our tests."], "caution": "Some of these results are doubtful; see the notes after them.", "values": {"sites": {"Na1": {"Vzz_1e21_V_per_m2": -0.34, "asymmetry": 0.77, "Vzz_axis": "at 37° to its shortest bond (to Se)", "isotope": "23Na", "quadrupole_coupling_size_MHz": 0.859, "highest_NQR_line_MHz": 0.471}, "Na2": {"Vzz_1e21_V_per_m2": -0.85, "asymmetry": 0.4, "Vzz_axis": "towards a neighbouring Se", "isotope": "23Na", "quadrupole_coupling_size_MHz": 2.13, "highest_NQR_line_MHz": 1.09}, "Na3": {"Vzz_1e21_V_per_m2": 0.74, "asymmetry": 0.04, "Vzz_axis": "towards a neighbouring Se", "isotope": "23Na", "quadrupole_coupling_size_MHz": 1.85, "highest_NQR_line_MHz": 0.925}, "Na4": {"Vzz_1e21_V_per_m2": -0.23, "asymmetry": 0.26, "Vzz_axis": "at 49° to its shortest bond (to Se)", "isotope": "23Na", "quadrupole_coupling_size_MHz": 0.586, "highest_NQR_line_MHz": 0.296}, "Mg": {"Vzz_1e21_V_per_m2": 0.2, "asymmetry": 0.93, "isotope": "25Mg", "quadrupole_coupling_size_MHz": 0.983, "highest_NQR_line_MHz": 0.263}, "Ge": {"Vzz_1e21_V_per_m2": -5.68, "asymmetry": 0.05, "isotope": "73Ge", "quadrupole_coupling_size_MHz": 26.9, "highest_NQR_line_MHz": 4.48}, "Se1": {"Vzz_1e21_V_per_m2": 32.6, "asymmetry": 0.27}, "Se2": {"Vzz_1e21_V_per_m2": 31.5, "asymmetry": 0.21}, "Se3": {"Vzz_1e21_V_per_m2": 31.7, "asymmetry": 0.27}}}, "structure": {"cell": {"a": 7.74, "b": 11.987, "c": 7.103, "beta": 106.85}, "sites": [["Na", "2a", 0, 0, 0], ["Na", "2a", 0, 0.3093, 0], ["Na", "2a", 0, 0.6753, 0], ["Na", "2b", 0, 0.8465, 0.5], ["Mg", "2b", 0, 0.485, 0.5], ["Ge", "4c", 0.1627, 0.1617, 0.5562], ["Se", "4c", 0.2255, 0.504, 0.2507], ["Se", "4c", 0.2292, 0.6507, 0.7207], ["Se", "4c", 0.2326, 0.3313, 0.7354]], "relaxed_in": "r²SCAN", "starting_structure": "a calculated one from the Materials Project"}, "ground_state": {"method": "r²SCAN", "program": "dft", "energy_above_hull_meV_per_atom": 0, "magnetic_order": "none"}, "notes_on_the_results": {"notes": ["Where the asymmetry is near 1, Vzz's sign and axis say little."]}, "run_times": {"this_property": ["r²SCAN single point with electric field gradients (13 atoms, 150 k-points): 13 s on 16 vCPUs (AMD EPYC)."]}}